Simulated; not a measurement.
{"formula": "Ba4AmO5", "space_group": "I4", "property": "Bader charges", "method": {"name": "r²SCAN, with Bader's analysis of the density", "program": "our DFT code", "known_error": "In our tests on over 100 crystals, our DFT code's and VASP's mean charges of an element differed by 0.01 e in the median, and by about 0.3 e at most, in perchlorates, where our DFT code's match a calculation with all the electrons."}, "notes": ["A Bader charge is not an oxidation state: in a salt it's usually smaller, and in an alloy it also counts how the atoms share the space.", "Our own script averages the atoms' charges, and gives any maximum of the density on a bond between two like atoms of a non-metal or metalloid to those atoms.", "Electrons between the atoms, as in an electride, count as an atom's unless the density has a maximum there.", "The values leave out spin–orbit coupling.", "The remaining notes are on the crystal's structure and ground state.", "Nearly all the compounds of Am from which the hull is built are copies of like elements' compounds, so a missing competing phase is likelier than usual.", "A partly filled 5f shell has several states in r²SCAN, and a calculation can end in one that is up to 0.1 eV per atom above the lowest, with another gap and another ranking of the magnetic orders. In our tests, r²SCAN's volumes for metals with moments on americium ran from 4 to 15% too large. In our tests against measurement, r²SCAN bound trivalent americium too weakly, by about 0.8 eV for each Am atom, and tetravalent by 0.4. So it can make americium divalent where it really isn't.", "The ground state's moments on americium are the spins alone, without the orbital moments that spin–orbit coupling brings. In trivalent americium, the usual kind, the orbital moment cancels the spin, so americium may really have no moment.", "DFT can miss strong correlation in the 5f bands of americium, so the real states at the Fermi level may be quite different.", "Without a U, r²SCAN can turn an insulating oxide or halide with moments into a metal.", "r²SCAN can give a metal moments that are too large, or that the real one lacks, and can choose the wrong order."], "structure": {"cell": {"a": 8.547, "c": 5.565}, "sites": [["Ba", "8c", 0.1023, 0.2982, 0], ["Am", "2a", 0, 0, 0.483], ["O", "2a", 0, 0, 0.0785], ["O", "8c", 0.0923, 0.2805, 0.5137]], "relaxed_in": "r²SCAN", "starting_structure": "a guess, made by putting other elements into another crystal's structure, with its cell estimated from like compounds, by learned potentials and a fit to DFT's volumes"}, "values": {"mean_charges_e": {"Ba": 1.43, "Am": 1.6, "O": -1.46}, "mean_basin_volumes_Å3": {"Ba": 24.8, "Am": 21.9, "O": 16.4}}, "ground_state": {"method": "r²SCAN", "program": "our DFT code", "energy_above_hull_meV_per_atom": 22, "magnetic_order": "antiferromagnetic"}, "run_times": {"this_property": ["Our DFT code, r²SCAN single point with Bader charges (20 atoms, 250 k-points, spin-polarised): 73 s on 16 vCPUs (Intel Xeon)."]}}